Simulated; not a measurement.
{"formula": "K2InNpBr6", "space_group": "P2_1/c", "property": "Bader charges", "method": {"name": "r²SCAN+U (U = 1 eV on Np), with Bader's analysis of the density", "program": "our DFT code", "known_error": "In our tests on over 100 crystals, our DFT code's and VASP's mean charges of an element differed by 0.01 e in the median, and by about 0.3 e at most, in perchlorates, where our DFT code's match a calculation with all the electrons."}, "notes": ["A Bader charge is not an oxidation state: in a salt it's usually smaller, and in an alloy it also counts how the atoms share the space.", "Our own script averages the atoms' charges, and gives any maximum of the density on a bond between two like atoms of a non-metal or metalloid to those atoms.", "The values leave out spin–orbit coupling.", "The remaining notes are on the crystal's structure and ground state.", "The ground state's moments on neptunium are the spins alone, without the orbital moments that spin–orbit coupling brings. The real moments on neptunium, and their order, may be quite different, or they may vanish.", "r²SCAN+U can choose the wrong magnetic order, or give one to a crystal that really has none."], "caution": "The crystal's structure or ground state is in some doubt; see the notes after the results.", "structure": {"cell": {"a": 7.738, "b": 8.555, "c": 13.351, "beta": 122.49}, "sites": [["K", "4e", 0.2044, 0.0912, 0.7435], ["In", "2a", 0, 0, 0], ["Np", "2d", 0.5, 0, 0.5], ["Br", "4e", 0.1332, 0.174, 0.4376], ["Br", "4e", 0.2639, 0.7105, 0.4227], ["Br", "4e", 0.4102, 0.0641, 0.2627]], "relaxed_in": "r²SCAN+U (U = 1 eV on Np)", "starting_structure": "a calculated one from the Alexandria database"}, "values": {"mean_charges_e": {"K": 0.87, "In": 0.75, "Np": 1.99, "Br": -0.75}, "mean_basin_volumes_Å3": {"K": 23.4, "In": 32.0, "Np": 22.2, "Br": 44.7}}, "ground_state": {"method": "r²SCAN+U", "program": "our DFT code", "energy_above_hull_meV_per_atom": 38, "magnetic_order": "ferromagnetic", "kind_of_order_is_decided_in_this_method": false}, "notes_on_the_results": {"notes": ["The remaining notes are on the crystal's structure and ground state.", "The magnetic order is undecided, since the lowest states are too close to rank with confidence. The spins lie 7.7 Å or more apart and hardly couple, so they would be paramagnetic at all but the lowest temperatures."]}, "run_times": {"this_property": ["Our DFT code, r²SCAN+U single point with Bader charges (20 atoms, 60 k-points, spin-polarised): 77 s on 16 vCPUs (Intel Xeon)."]}}